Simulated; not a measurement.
{"formula": "Cr5B3", "space_group": "I4/mcm", "property": "relaxed structure and ground state", "method": {"name": "LDA", "program": "dft", "in_general": "The crystal is relaxed with density functional theory in a plane-wave PAW code, using LDA, the local density approximation, with spin. DFT starts from a learned potential's guess (PET-MAD or PET-OMat) where that lies near the starting structure, and from the starting structure too where the guess goes far. A few collinear magnetic orders are tried wherever a moment survives, and the relaxation keeps the starting symmetry unless such an order lowers it. All this is at 0 K, for perfectly ordered crystals, without zero-point energy, spin–orbit coupling, a Hubbard U or long-range dispersion forces.", "caveats": ["Its PAW files were made for PBE, and in tests two programs' LDA formation energies typically differed by 0.01 eV per atom, and by 0.02 in oxides."]}, "values": {"volume_Å3_per_atom": 8.71, "density_g_per_cm3": 6.97, "formation_energy_eV_per_atom": -0.464, "band_gap_eV": 0.0, "magnetic_order": "none"}, "structure": {"cell": {"a": 5.344, "c": 9.765}, "sites": [["Cr", "4c", 0, 0, 0], ["Cr", "16l", 0.171, 0.671, 0.1464], ["B", "4a", 0, 0, 0.25], ["B", "8h", 0.3817, 0.8817, 0]], "relaxed_in": "LDA", "starting_structure": "a calculated one from the Materials Project", "before_relaxation": {"space_group": "I4/mcm", "cell": {"a": 5.41, "c": 9.864}, "sites": [["Cr", "4c", 0, 0, 0], ["Cr", "16l", 0.1711, 0.6711, 0.146], ["B", "4a", 0, 0, 0.25], ["B", "8h", 0.3819, 0.8819, 0]]}}, "notes_on_the_results": {"notes": ["Relaxed Cr₅B₃: space group I4/mcm, 16 atoms in the primitive cell, 8.71 Å³ per atom, 6.97 g/cm³", "Neighbours: Cr1 has 6 B (4 at 2.14 and 2 at 2.44 Å) and 8 Cr at 2.44 Å [CrB₆ octahedron, uneven bonds]. Cr2 has 5 B (2 at 2.12, 1 at 2.14 and 2 at 2.22 Å) and 11 Cr at 2.35 to 2.86 Å. B1 has 10 Cr (8 at 2.22 and 2 at 2.44 Å). B2 has 1 B at 1.79 Å and 8 Cr (4 at 2.12 and 4 at 2.14 Å).", "Formation energy: −0.464 eV per atom, from bcc Cr (space group Im-3m) and α-rhombohedral B (space group R-3m).", "Magnetism: no moments. No lower state came from starting with parallel or opposed spins.", "Band gap (LDA): none, so it is a metal. The density of states at the Fermi level, averaged over about 0.1 eV, is 0.73 per eV per atom."]}, "run_times": {"this_calculation": ["The learned potential PET-OMat, first guess at the structure, which DFT may not use (16 atoms): 9 s on 4 vCPUs (AMD EPYC).", "LDA single point, 17 runs: from 4 s (16 atoms, 245 k-points, light settings) to 24 s (32 atoms, 128 k-points, spin-polarised, light settings) on 4 vCPUs (AMD EPYC), summing to 3.0 min.", "LDA single point, 3 runs (16 atoms, spin-polarised, light settings): from 5 s to 9 s (both of those: 245 k-points) on 16 vCPUs (AMD EPYC), summing to 19 s.", "LDA relaxation (16 atoms, 288 k-points, 6 steps): 10 s on 4 vCPUs (AMD EPYC).", "LDA single point with band energies (16 atoms, 400 k-points, bands at 153 k-points): 5 s on 16 vCPUs (AMD EPYC).", "Together these used 20 vCPU-minutes."]}}